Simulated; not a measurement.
{"formula": "ZnIrF6", "space_group": "P-31c", "property": "magnetic ground state among collinear orders", "method": {"name": "r²SCAN", "program": "The DFT code, and the DFT code for spin–orbit coupling, in r²SCAN's locally collinear form", "known_error": "On insulators without a U in our tests, it told rightly whether a magnet has a net moment or is an antiferromagnet in 124 of 135, missed measured ordered moments by 0.4 μB on average, and gave an order to 9 of 22 that really have none. Its competing phases and elements may have used any of our builds. Put on one zero, their energies agreed within 0.13 meV per atom in nine of ten, but about one magnetic run in fifty ended in another state."}, "notes": ["The moments are spins alone, and a site's is that within a sphere whose radius is about 0.4 of its atom's shortest bond. That holds only a third to three quarters of a 4d or 5d ion's spin.", "The values with spin–orbit coupling rest on a further run, with no atom moved and the spins started along c. All the others leave it out.", "The magnetic orders were compared without spin–orbit coupling, which is strong on Ir, and can change which is lowest."], "caution": "Some of these results are doubtful; see the notes after them.", "values": {"magnetic_order": "antiferromagnetic", "kind_of_order_is_decided_in_this_method": true, "net_moment_μB_per_formula_unit": 0.0, "site_moments_μB": {"Ir": [0.52, -0.52], "F": [0.04, -0.04]}, "with_spin_orbit": {"sizes_of_spin_moments_μB": {"Ir": 0.06}}, "without_it_on_the_same_k_points": {"sizes_of_spin_moments_μB": {"Ir": 0.52}}, "list_of_orders": [{"order": "the ground state's order (spins opposed in all of the Ir–Ir pairs at 4.66 Å and none at 4.93 Å)", "energy_meV_per_magnetic_atom": -2.8}, {"order": "spins opposed in all of the Ir–Ir pairs at 4.66 Å and 2/3 at 4.93 Å", "energy_meV_per_magnetic_atom": -2.8}, {"order": "spins opposed in half of the Ir–Ir pairs at 4.66 Å and none at 4.93 Å", "energy_meV_per_magnetic_atom": -1.4}, {"order": "spins opposed in half of the Ir–Ir pairs at 4.66 Å and 2/3 at 4.93 Å", "energy_meV_per_magnetic_atom": -1.4}, {"order": "parallel spins", "energy_meV_per_magnetic_atom": 0}]}, "structure": {"cell": {"a": 4.929, "c": 9.323}, "sites": [["Zn", "2c", "1/3", "2/3", 0.25], ["Ir", "2b", 0, 0, 0], ["F", "12i", 0.011, 0.3246, 0.1228]], "relaxed_in": "r²SCAN", "starting_structure": "a calculated one from the Alexandria database"}, "ground_state": {"method": "r²SCAN", "program": "The DFT code, and the DFT code for spin–orbit coupling, in r²SCAN's locally collinear form", "energy_above_hull_meV_per_atom": 6}, "notes_on_the_results": {"notes": ["By their coarse meshes of k-points, the list's energies can be several meV off.", "The crystal lies 6 meV per atom above another structure of this formula, one built by analogy with a form of ZnRhF₆, in space group R-3.", "Spins are opposed in all of the Ir–Ir pairs at 4.66 Å and in none at 4.93 Å. The spins form alternating (001) layers, 4.7 Å apart.", "This is the lowest state found from eight collinear starts. The list's distances and energies, per Ir, are from rougher runs with fewer k-points, on the structure relaxed from parallel spins. With the full k-points, and relaxed only where that promised a gain, this state lies 2.8 meV per Ir below parallel spins. Relaxing this order promised next to no gain, so its structure is the one to which the parallel start relaxed. The list leaves out further states, from +0.1 up.", "Without a U, the gap in r²SCAN of a compound with moments on an open d shell can be several times too narrow.", "The two runs' gaps are 0.73 eV with the coupling and 0.55 eV without it, and the gap that is given adds that change to the ground state's own.", "With spin–orbit coupling, Ir's spin density can point many ways within each atom, and r²SCAN has no unique form for that. The run with it takes the locally collinear form, which follows the spin's direction at each point. The gap and Ir's spin can depend strongly on that choice, and on the code. The projected form, which is the DFT code's default and takes only the spin along one axis, tends to give narrower gaps, and the multicollinear form wider ones. None is known to be the most accurate.", "The integral of the spin density's size, whatever its direction, is 1.07 μB per formula unit with the coupling and 1.07 without it."]}}